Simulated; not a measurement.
{"material": "amorphous Ti₀.₆Zr₀.₄O₂ on InGaAs₂", "family": "amorphous insulators on silicon, germanium and other cubic channels", "design": {"channel": "InGaAs2", "host": "Ti", "guest": "Zr", "share": 0.4, "nitrogen": 0}, "what": "one periodic stack of amorphous Ti₀.₆Zr₀.₄O₂ and InGaAs₂(001), with two interfaces", "formula": "Ga24In24Ti28Zr19As40O106", "method": "A stack is periodic, with two abrupt interfaces on InGaAs₂(001), and has no native oxide, interlayer, hydrogen or fixed charge. Both of the channel's faces end in Ga and In. The insulator has just enough extra anions to take the electrons of the faces' cut bonds. The channel is an unstrained, ordered cell of eight atoms, and not a random alloy. The insulator was melted and quenched between the faces by the learned potential PET-MAD, with every mass set to 25 u, under restraints that keep the channel whole, its back bonds free of anions, the anions apart and the film unpolarised. Then r²SCAN relaxed it for up to about eight steps at one k-point, with the channel's inner planes held, and lined up the two sides by the potentials at their atoms. The insulator's edges are medians over 6 cells of the glass alone, which PET-MAD quenched and r²SCAN relaxed. They are from PBE0 with 1/ε∞ of exact exchange, in one snapshot of PET-MAD's zero-point and 300 K vibrations. The channel's edges are HSE06's at r²SCAN's lattice, with the valence edge raised as spin–orbit coupling raises r²SCAN's. The code is our DFT code, but for the channel's lattice and spin–orbit shift and the glass's ε∞, which are VASP's.", "check_against_measurements": {"summary": "This method failed its check, against internal photoemission from one group on 12 channels and photoemission from seven groups on silicon. Between channels, a change in the insulator's conduction edge over the channel's valence edge was 0.68 eV off (root mean square), where 0.5 was allowed and predicting no change gives 0.70. A change of insulator was 0.69 eV off for electrons, against 0.64, and 0.87 for holes, against 0.92. Without silica, both were about twice as far off as predicting no change. Against internal photoemission, the conduction edges of insulators other than silica lay 0.5 eV too low on silicon, on average, and 0.5 eV too high on germanium. Barriers for holes were 0.7 eV too high on average, and Al₂O₃'s and HfO₂'s on silicon 0.9 to 2.3 eV too high. Nine of the alloy channels weren't compared, SiGe among them. The channel's gap, which the barrier for electrons subtracts, is unchecked, as are the density, the permittivity and the bonds.", "properties": {}}, "caveats": ["The potential feels no long-range field, and it sets where the ions near the interface end up, and so the interface's dipole. Melting eight pairs again in r²SCAN moved their mean barriers by up to 0.7 eV, and the standard errors leave that out.", "A stack has a gap if r²SCAN gives it over 0.3 eV at its one k-point. The others are averaged in, and the mean is unsound if they are the majority.", "By our own rule, a cell is partly crystallised if its cations' strongest Bragg peak is over half a perfect crystal's. Glassy ones have 0.15 to 0.4 of it, and some lie between.", "The hybrid's gaps of these glasses can miss those of real films by about 2 eV either way. Silica's is 9.9 eV against a measured 8.9 (Afanas'ev and Stesmans, 2000)."], "this_stack": {"electron_barrier_ev": 1.859, "hole_barrier_ev": 2.59, "r2scan_gap_at_one_k_point_ev": 1.429}, "mean_of_all_stacks": {"electron_barrier_ev": 1.764, "hole_barrier_ev": 2.683, "percent_with_a_gap": 100.0}, "partly_crystallised": false, "strongest_bragg_peak_of_the_cations": 0.132, "mean_atom_of_the_channel_faces": {"bonds_to_insulator_anions": 2.188, "bonds_to_insulator_cations": 0.188, "bonds_along_the_face": 0.0, "share_with_under_four_bonds": 0.0}, "largest_force_left_ev_angstrom": 0.194, "quench_ps": 13.8, "structure_from_learned_potential": {"lattice_angstrom": [[11.782, 0.0, 0.0], [0.0, 11.782, 0.0], [0.0, 0.0, 31.501]], "sites_fractional": [["Ga", 0.9849, 0.9709, 0.4681], ["In", 0.2341, 0.2559, 0.4669], ["Ga", 0.9432, 0.5197, 0.4725], ["In", 0.2928, 0.7627, 0.4784], ["Ga", 0.465, 0.9947, 0.4586], ["In", 0.7692, 0.271, 0.4786], ["Ga", 0.4853, 0.4585, 0.4606], ["In", 0.7461, 0.7656, 0.4825], ["As", 0.092, 0.389, 0.4286], ["As", 0.3618, 0.1287, 0.4147], ["As", 0.1232, 0.8601, 0.4249], ["As", 0.384, 0.619, 0.4227], ["As", 0.6234, 0.354, 0.4196], ["As", 0.8799, 0.123, 0.4277], ["As", 0.6127, 0.8746, 0.4235], ["As", 0.8613, 0.6444, 0.4203], ["Ga", 0.9957, 0.2478, 0.3776], ["In", 0.2365, 0.9875, 0.3727], ["Ga", 0.0008, 0.7501, 0.3756], ["In", 0.2424, 0.4979, 0.3764], ["Ga", 0.4973, 0.2444, 0.3727], ["In", 0.7473, 0.0005, 0.3761], ["Ga", 0.5007, 0.7467, 0.3752], ["In", 0.7463, 0.4973, 0.3747], ["As", 0.1151, 0.125, 0.3273], ["As", 0.385, 0.375, 0.3273], ["As", 0.1151, 0.625, 0.3273], ["As", 0.385, 0.875, 0.3273], ["As", 0.6151, 0.125, 0.3273], ["As", 0.885, 0.375, 0.3273], ["As", 0.6151, 0.625, 0.3273], ["As", 0.885, 0.875, 0.3273], ["Ga", 0.0, 0.0, 0.2805], ["In", 0.25, 0.25, 0.2805], ["Ga", 0.0, 0.5, 0.2805], ["In", 0.25, 0.75, 0.2805], ["Ga", 0.5, 0.0, 0.2805], ["In", 0.75, 0.25, 0.2805], ["Ga", 0.5, 0.5, 0.2805], ["In", 0.75, 0.75, 0.2805], ["As", 0.1151, 0.375, 0.2338], ["As", 0.385, 0.125, 0.2338], ["As", 0.1151, 0.875, 0.2338], ["As", 0.385, 0.625, 0.2338], ["As", 0.6151, 0.375, 0.2338], ["As", 0.885, 0.125, 0.2338], ["As", 0.6151, 0.875, 0.2338], ["As", 0.885, 0.625, 0.2338], ["Ga", 0.0, 0.25, 0.187], ["In", 0.25, 0.0, 0.187], ["Ga", 0.0, 0.75, 0.187], ["In", 0.25, 0.5, 0.187], ["Ga", 0.5, 0.25, 0.187], ["In", 0.75, 0.0, 0.187], ["Ga", 0.5, 0.75, 0.187], ["In", 0.75, 0.5, 0.187], ["As", 0.1151, 0.125, 0.1403], ["As", 0.385, 0.375, 0.1403], ["As", 0.1151, 0.625, 0.1403], ["As", 0.385, 0.875, 0.1403], ["As", 0.6151, 0.125, 0.1403], ["As", 0.885, 0.375, 0.1403], ["As", 0.6151, 0.625, 0.1403], ["As", 0.885, 0.875, 0.1403], ["Ga", 0.0054, 0.9984, 0.0931], ["In", 0.2502, 0.2492, 0.0914], ["Ga", 0.002, 0.5018, 0.0935], ["In", 0.2506, 0.7497, 0.0918], ["Ga", 0.5034, 0.9963, 0.0923], ["In", 0.7517, 0.2483, 0.0927], ["Ga", 0.5004, 0.5056, 0.092], ["In", 0.7507, 0.7475, 0.0907], ["As", 0.1118, 0.3782, 0.0448], ["As", 0.3976, 0.1289, 0.0463], ["As", 0.1225, 0.8801, 0.0429], ["As", 0.3865, 0.6324, 0.0418], ["As", 0.6203, 0.3821, 0.0472], ["As", 0.8966, 0.1261, 0.0468], ["As", 0.6129, 0.8691, 0.0405], ["As", 0.8996, 0.631, 0.0445], ["Ga", 0.9914, 0.2612, 0.9967], ["In", 0.284, 0.9866, 0.0005], ["Ga", 0.0169, 0.7538, 0.9938], ["In", 0.2617, 0.4874, 0.0002], ["Ga", 0.5125, 0.258, 0.9988], ["In", 0.7494, 0.0136, 0.004], ["Ga", 0.4801, 0.7668, 0.9883], ["In", 0.7835, 0.4773, 0.0052], ["O", 0.5492, 0.0107, 0.9222], ["Ti", 0.379, 0.9435, 0.6431], ["O", 0.1185, 0.5119, 0.7333], ["O", 0.4708, 0.8383, 0.6744], ["O", 0.0154, 0.8584, 0.8032], ["O", 0.1259, 0.6489, 0.6749], ["Zr", 0.1321, 0.591, 0.9051], ["Ti", 0.3733, 0.3538, 0.8177], ["O", 0.6057, 0.1476, 0.764], ["O", 0.5462, 0.9254, 0.8076], ["O", 0.3668, 0.0206, 0.7717], ["O", 0.4906, 0.4969, 0.8922], ["O", 0.5333, 0.3137, 0.8234], ["O", 0.7445, 0.9301, 0.7425], ["O", 0.4187, 0.8319, 0.8778], ["Ti", 0.1639, 0.1091, 0.9212], ["Ti", 0.7916, 0.9543, 0.6004], ["O", 0.3858, 0.9049, 0.4976], ["Zr", 0.425, 0.2185, 0.6374], ["O", 0.6355, 0.5674, 0.7664], ["O", 0.3193, 0.6459, 0.6229], ["O", 0.1078, 0.6674, 0.9604], ["O", 0.4031, 0.3321, 0.4823], ["O", 0.8391, 0.4243, 0.4977], ["Zr", 0.5057, 0.9384, 0.5521], ["Ti", 0.8353, 0.881, 0.9189], ["O", 0.9745, 0.8161, 0.6575], ["Zr", 0.8953, 0.2718, 0.7567], ["Zr", 0.6466, 0.8779, 0.695], ["O", 0.3027, 0.628, 0.8654], ["O", 0.262, 0.492, 0.9335], ["O", 0.5911, 0.777, 0.7466], ["O", 0.2852, 0.1735, 0.5233], ["O", 0.0436, 0.558, 0.8467], ["Zr", 0.5499, 0.646, 0.5419], ["O", 0.7513, 0.4855, 0.8634], ["O", 0.7271, 0.0023, 0.8277], ["Ti", 0.4007, 0.8787, 0.8192], ["O", 0.7902, 0.1769, 0.7083], ["O", 0.763, 0.529, 0.9429], ["O", 0.3736, 0.6607, 0.5311], ["Zr", 0.595, 0.4818, 0.6452], ["Zr", 0.5763, 0.0988, 0.8221], ["O", 0.5809, 0.035, 0.6866], ["O", 0.8788, 0.2435, 0.8865], ["O", 0.9499, 0.6071, 0.5238], ["O", 0.8717, 0.3426, 0.9727], ["O", 0.0029, 0.2118, 0.7089], ["Zr", 0.2352, 0.6222, 0.5668], ["O", 0.8362, 0.5993, 0.6047], ["O", 0.2613, 0.25, 0.6331], ["O", 0.1577, 0.7301, 0.5206], ["Zr", 0.0902, 0.9187, 0.8635], ["O", 0.4645, 0.3864, 0.6417], ["O", 0.9753, 0.9758, 0.7203], ["Zr", 0.8685, 0.4019, 0.9087], ["Zr", 0.7964, 0.5275, 0.7361], ["O", 0.9421, 0.4196, 0.5751], ["O", 0.4731, 0.2309, 0.7046], ["Ti", 0.0725, 0.4905, 0.794], ["Zr", 0.0575, 0.0677, 0.5766], ["O", 0.4902, 0.259, 0.5724], ["Zr", 0.0021, 0.774, 0.5458], ["O", 0.7611, 0.3891, 0.7776], ["O", 0.3311, 0.2232, 0.79], ["Ti", 0.6296, 0.1655, 0.7053], ["Ti", 0.8292, 0.523, 0.5552], ["O", 0.1603, 0.1062, 0.8624], ["O", 0.5535, 0.6203, 0.6057], ["O", 0.0829, 0.7564, 0.8757], ["O", 0.7269, 0.6311, 0.5281], ["O", 0.8802, 0.1579, 0.8049], ["O", 0.9174, 0.8461, 0.964], ["O", 0.7052, 0.8058, 0.929], ["O", 0.338, 0.6257, 0.7382], ["O", 0.8604, 0.7261, 0.8835], ["Ti", 0.4111, 0.9693, 0.9091], ["O", 0.0782, 0.8929, 0.5856], ["Ti", 0.3611, 0.1428, 0.7311], ["O", 0.3278, 0.3128, 0.8698], ["O", 0.0139, 0.4704, 0.9177], ["O", 0.4504, 0.8247, 0.5958], ["O", 0.63, 0.2232, 0.6396], ["O", 0.5138, 0.6815, 0.94], ["Ti", 0.4581, 0.6567, 0.8869], ["O", 0.1429, 0.0612, 0.7777], ["O", 0.5113, 0.084, 0.5069], ["O", 0.4112, 0.7372, 0.7977], ["Ti", 0.6484, 0.2755, 0.5843], ["O", 0.7185, 0.2231, 0.5385], ["O", 0.5908, 0.8065, 0.5218], ["O", 0.3875, 0.8778, 0.964], ["O", 0.1219, 0.965, 0.9254], ["O", 0.7921, 0.7595, 0.8051], ["O", 0.0787, 0.1037, 0.6461], ["O", 0.5128, 0.6146, 0.6874], ["O", 0.08, 0.3878, 0.6509], ["O", 0.0138, 0.3543, 0.7926], ["Ti", 0.4511, 0.7047, 0.639], ["O", 0.1657, 0.6585, 0.7887], ["O", 0.9019, 0.8523, 0.4974], ["O", 0.4228, 0.047, 0.6], ["Ti", 0.5076, 0.6483, 0.7466], ["Zr", 0.919, 0.0799, 0.6773], ["Ti", 0.1119, 0.7865, 0.6386], ["Ti", 0.0809, 0.9291, 0.7565], ["O", 0.6449, 0.156, 0.9883], ["O", 0.9333, 0.5856, 0.779], ["Ti", 0.1937, 0.6686, 0.7294], ["O", 0.3542, 0.064, 0.6792], ["O", 0.04, 0.0359, 0.5162], ["O", 0.6759, 0.1667, 0.8716], ["O", 0.9222, 0.9782, 0.8744], ["O", 0.2388, 0.4538, 0.8069], ["Zr", 0.6295, 0.456, 0.8182], ["O", 0.2438, 0.9187, 0.8296], ["Ti", 0.8534, 0.7144, 0.6426], ["O", 0.312, 0.0786, 0.9382], ["O", 0.7152, 0.7468, 0.6618], ["O", 0.8536, 0.8157, 0.5868], ["O", 0.7006, 0.4586, 0.6912], ["Ti", 0.08, 0.3766, 0.5884], ["Zr", 0.7149, 0.6505, 0.9018], ["O", 0.1696, 0.8254, 0.7294], ["Ti", 0.3067, 0.6004, 0.8069], ["O", 0.1869, 0.4652, 0.561], ["O", 0.5891, 0.6617, 0.8568], ["O", 0.2445, 0.8754, 0.6421], ["O", 0.2331, 0.2187, 0.7167], ["O", 0.7805, 0.9651, 0.6577], ["O", 0.4116, 0.0509, 0.8546], ["Ti", 0.8376, 0.1134, 0.8559], ["O", 0.6865, 0.4254, 0.5888], ["O", 0.6581, 0.9816, 0.576], ["Ti", 0.6371, 0.1342, 0.9289], ["O", 0.5284, 0.2573, 0.9354], ["Ti", 0.2603, 0.0841, 0.8139], ["O", 0.5439, 0.5083, 0.5093], ["Ti", 0.1408, 0.2337, 0.6716], ["Zr", 0.4024, 0.3803, 0.9204], ["Zr", 0.9504, 0.7051, 0.8264], ["O", 0.0849, 0.2346, 0.5704], ["Ti", 0.4274, 0.2143, 0.5213], ["O", 0.9002, 0.6118, 0.6873], ["Ti", 0.0268, 0.5082, 0.6874], ["O", 0.0868, 0.1981, 0.9575], ["O", 0.8981, 0.0698, 0.6009], ["O", 0.921, 0.417, 0.7166], ["Ti", 0.6999, 0.873, 0.7916], ["O", 0.4469, 0.5073, 0.8016], ["O", 0.0835, 0.6787, 0.5956], ["O", 0.3882, 0.3601, 0.9857], ["O", 0.7715, 0.0289, 0.9362]]}, "structure_after_r2scan": {"lattice_angstrom": [[11.782, 0.0, 0.0], [0.0, 11.782, 0.0], [0.0, 0.0, 31.501]], "sites_fractional": [["Ga", 0.9857, 0.9618, 0.4678], ["In", 0.2403, 0.2562, 0.4637], ["Ga", 0.9538, 0.5224, 0.4687], ["In", 0.3053, 0.7498, 0.4813], ["Ga", 0.4651, 0.9969, 0.4589], ["In", 0.7667, 0.2812, 0.4821], ["Ga", 0.4882, 0.452, 0.4592], ["In", 0.7411, 0.7642, 0.4855], ["As", 0.0956, 0.3889, 0.4275], ["As", 0.3629, 0.1263, 0.4129], ["As", 0.1244, 0.8509, 0.4249], ["As", 0.3897, 0.6154, 0.4228], ["As", 0.6275, 0.3504, 0.4184], ["As", 0.884, 0.1264, 0.4319], ["As", 0.6132, 0.875, 0.4253], ["As", 0.8591, 0.6473, 0.4201], ["Ga", 0.9952, 0.2468, 0.3778], ["In", 0.233, 0.9835, 0.373], ["Ga", 0.9997, 0.7493, 0.3752], ["In", 0.2442, 0.4997, 0.3763], ["Ga", 0.4979, 0.2437, 0.3721], ["In", 0.7505, 0.0028, 0.3782], ["Ga", 0.5025, 0.7485, 0.3756], ["In", 0.7478, 0.4985, 0.3748], ["As", 0.1151, 0.125, 0.3273], ["As", 0.385, 0.375, 0.3273], ["As", 0.1151, 0.625, 0.3273], ["As", 0.385, 0.875, 0.3273], ["As", 0.6151, 0.125, 0.3273], ["As", 0.885, 0.375, 0.3273], ["As", 0.6151, 0.625, 0.3273], ["As", 0.885, 0.875, 0.3273], ["Ga", 0.0, 0.0, 0.2805], ["In", 0.25, 0.25, 0.2805], ["Ga", 0.0, 0.5, 0.2805], ["In", 0.25, 0.75, 0.2805], ["Ga", 0.5, 0.0, 0.2805], ["In", 0.75, 0.25, 0.2805], ["Ga", 0.5, 0.5, 0.2805], ["In", 0.75, 0.75, 0.2805], ["As", 0.1151, 0.375, 0.2338], ["As", 0.385, 0.125, 0.2338], ["As", 0.1151, 0.875, 0.2338], ["As", 0.385, 0.625, 0.2338], ["As", 0.6151, 0.375, 0.2338], ["As", 0.885, 0.125, 0.2338], ["As", 0.6151, 0.875, 0.2338], ["As", 0.885, 0.625, 0.2338], ["Ga", 0.0, 0.25, 0.187], ["In", 0.25, 0.0, 0.187], ["Ga", 0.0, 0.75, 0.187], ["In", 0.25, 0.5, 0.187], ["Ga", 0.5, 0.25, 0.187], ["In", 0.75, 0.0, 0.187], ["Ga", 0.5, 0.75, 0.187], ["In", 0.75, 0.5, 0.187], ["As", 0.1151, 0.125, 0.1403], ["As", 0.385, 0.375, 0.1403], ["As", 0.1151, 0.625, 0.1403], ["As", 0.385, 0.875, 0.1403], ["As", 0.6151, 0.125, 0.1403], ["As", 0.885, 0.375, 0.1403], ["As", 0.6151, 0.625, 0.1403], ["As", 0.885, 0.875, 0.1403], ["Ga", 0.0044, 0.999, 0.0933], ["In", 0.2493, 0.2496, 0.0916], ["Ga", 0.0008, 0.5029, 0.094], ["In", 0.2506, 0.7502, 0.0917], ["Ga", 0.5018, 0.9969, 0.0922], ["In", 0.7509, 0.2484, 0.0931], ["Ga", 0.499, 0.5062, 0.0922], ["In", 0.7487, 0.7493, 0.091], ["As", 0.1095, 0.3787, 0.0456], ["As", 0.3932, 0.1269, 0.0459], ["As", 0.1203, 0.8803, 0.0433], ["As", 0.3871, 0.6332, 0.0412], ["As", 0.6158, 0.3801, 0.0479], ["As", 0.895, 0.1262, 0.0469], ["As", 0.6095, 0.8689, 0.0404], ["As", 0.8978, 0.6326, 0.0457], ["Ga", 0.988, 0.2633, 0.9977], ["In", 0.2803, 0.9834, 0.9996], ["Ga", 0.0134, 0.7541, 0.9951], ["In", 0.2567, 0.4903, 0.0006], ["Ga", 0.5063, 0.2571, 0.9993], ["In", 0.7449, 0.015, 0.0049], ["Ga", 0.4793, 0.7667, 0.987], ["In", 0.7805, 0.4774, 0.0083], ["O", 0.5432, 0.0099, 0.9222], ["Ti", 0.3692, 0.9522, 0.6418], ["O", 0.0972, 0.5112, 0.7354], ["O", 0.4714, 0.8554, 0.6731], ["O", 0.0122, 0.8571, 0.8066], ["O", 0.1072, 0.6413, 0.6758], ["Zr", 0.1244, 0.5936, 0.9067], ["Ti", 0.3609, 0.3515, 0.8202], ["O", 0.5775, 0.154, 0.7636], ["O", 0.54, 0.9341, 0.8045], ["O", 0.3512, 0.0163, 0.7715], ["O", 0.4862, 0.4953, 0.8916], ["O", 0.521, 0.3131, 0.8268], ["O", 0.7479, 0.9531, 0.7364], ["O", 0.4185, 0.833, 0.8756], ["Ti", 0.1611, 0.1118, 0.9226], ["Ti", 0.7875, 0.9543, 0.5948], ["O", 0.3877, 0.9005, 0.4965], ["Zr", 0.3846, 0.2322, 0.6386], ["O", 0.616, 0.5822, 0.7705], ["O", 0.3037, 0.6552, 0.6287], ["O", 0.1063, 0.6663, 0.9629], ["O", 0.4045, 0.3287, 0.4828], ["O", 0.8547, 0.4291, 0.4986], ["Zr", 0.4943, 0.9293, 0.5518], ["Ti", 0.8265, 0.8782, 0.9209], ["O", 0.9647, 0.8118, 0.6596], ["Zr", 0.8721, 0.2869, 0.763], ["Zr", 0.6436, 0.8967, 0.6892], ["O", 0.2965, 0.6327, 0.8647], ["O", 0.2593, 0.496, 0.9337], ["O", 0.5956, 0.7956, 0.7422], ["O", 0.2805, 0.1702, 0.5206], ["O", 0.0314, 0.5654, 0.8487], ["Zr", 0.5625, 0.6215, 0.546], ["O", 0.739, 0.4871, 0.8676], ["O", 0.7176, 0.0127, 0.8256], ["Ti", 0.3961, 0.886, 0.8165], ["O", 0.7678, 0.1918, 0.7156], ["O", 0.7555, 0.5302, 0.9463], ["O", 0.3804, 0.645, 0.5358], ["Zr", 0.5569, 0.4798, 0.6512], ["Zr", 0.5653, 0.109, 0.8224], ["O", 0.5794, 0.0563, 0.6823], ["O", 0.871, 0.2437, 0.8901], ["O", 0.9702, 0.6155, 0.5204], ["O", 0.8674, 0.3449, 0.9746], ["O", 0.9847, 0.2113, 0.7184], ["Zr", 0.237, 0.623, 0.5705], ["O", 0.8439, 0.5971, 0.6044], ["O", 0.2165, 0.2464, 0.6309], ["O", 0.1721, 0.7391, 0.5244], ["Zr", 0.0821, 0.9194, 0.8666], ["O", 0.4135, 0.3974, 0.6465], ["O", 0.9773, 0.9654, 0.7259], ["Zr", 0.8603, 0.4046, 0.911], ["Zr", 0.7755, 0.5366, 0.7376], ["O", 0.9572, 0.4245, 0.577], ["O", 0.4488, 0.2421, 0.7058], ["Ti", 0.0566, 0.4965, 0.7966], ["Zr", 0.0411, 0.0732, 0.5772], ["O", 0.4639, 0.2654, 0.5766], ["Zr", 0.0194, 0.8079, 0.5455], ["O", 0.7394, 0.4005, 0.7819], ["O", 0.3192, 0.2211, 0.7911], ["Ti", 0.609, 0.1876, 0.7048], ["Ti", 0.8641, 0.5372, 0.5506], ["O", 0.1516, 0.1061, 0.8641], ["O", 0.5352, 0.6249, 0.6111], ["O", 0.0688, 0.7589, 0.8802], ["O", 0.7373, 0.6261, 0.5294], ["O", 0.8694, 0.1642, 0.8082], ["O", 0.9153, 0.8463, 0.9643], ["O", 0.6991, 0.8035, 0.9358], ["O", 0.3279, 0.6199, 0.7416], ["O", 0.839, 0.7301, 0.8835], ["Ti", 0.4064, 0.9674, 0.9084], ["O", 0.076, 0.9077, 0.5955], ["Ti", 0.3457, 0.1453, 0.7317], ["O", 0.3153, 0.3116, 0.8722], ["O", 0.006, 0.4749, 0.9197], ["O", 0.4252, 0.831, 0.5969], ["O", 0.6065, 0.2646, 0.6454], ["O", 0.5127, 0.681, 0.9378], ["Ti", 0.4493, 0.6583, 0.8849], ["O", 0.1326, 0.0616, 0.78], ["O", 0.5068, 0.0819, 0.5087], ["O", 0.4109, 0.7419, 0.7956], ["Ti", 0.6204, 0.2951, 0.5868], ["O", 0.694, 0.25, 0.5406], ["O", 0.5824, 0.7873, 0.5263], ["O", 0.3823, 0.8744, 0.9626], ["O", 0.1179, 0.9679, 0.9281], ["O", 0.7853, 0.7797, 0.8021], ["O", 0.0181, 0.1176, 0.6469], ["O", 0.4978, 0.6289, 0.6902], ["O", 0.0565, 0.3834, 0.6557], ["O", 0.9941, 0.362, 0.7986], ["Ti", 0.438, 0.7169, 0.6407], ["O", 0.1551, 0.6559, 0.7891], ["O", 0.8962, 0.8498, 0.4963], ["O", 0.4061, 0.0504, 0.5977], ["Ti", 0.5025, 0.6705, 0.7476], ["Zr", 0.89, 0.0755, 0.6933], ["Ti", 0.1058, 0.7904, 0.6412], ["Ti", 0.0842, 0.9213, 0.7604], ["O", 0.6404, 0.1562, 0.9888], ["O", 0.9163, 0.5913, 0.7823], ["Ti", 0.1825, 0.6599, 0.7296], ["O", 0.3454, 0.0752, 0.6779], ["O", 0.0562, 0.98, 0.5208], ["O", 0.6689, 0.1697, 0.8731], ["O", 0.9138, 0.9781, 0.8756], ["O", 0.2243, 0.4535, 0.8086], ["Zr", 0.61, 0.4658, 0.8241], ["O", 0.236, 0.9186, 0.8313], ["Ti", 0.8481, 0.7173, 0.6394], ["O", 0.3097, 0.0785, 0.9381], ["O", 0.7097, 0.7719, 0.6534], ["O", 0.8601, 0.8177, 0.5844], ["O", 0.6728, 0.4683, 0.6953], ["Ti", 0.0882, 0.3644, 0.5916], ["Zr", 0.6978, 0.6498, 0.9065], ["O", 0.1648, 0.8161, 0.7299], ["Ti", 0.2966, 0.5956, 0.8061], ["O", 0.192, 0.4621, 0.5689], ["O", 0.5828, 0.6555, 0.856], ["O", 0.2382, 0.8788, 0.6487], ["O", 0.214, 0.214, 0.7157], ["O", 0.7842, 0.9905, 0.6521], ["O", 0.4057, 0.0515, 0.8538], ["Ti", 0.8291, 0.1155, 0.8588], ["O", 0.6309, 0.4452, 0.5913], ["O", 0.645, 0.9695, 0.5766], ["Ti", 0.6309, 0.1346, 0.9297], ["O", 0.5211, 0.2565, 0.9362], ["Ti", 0.2488, 0.0846, 0.8153], ["O", 0.555, 0.498, 0.5068], ["Ti", 0.1022, 0.2337, 0.6765], ["Zr", 0.3967, 0.3807, 0.9214], ["Zr", 0.9344, 0.7106, 0.8285], ["O", 0.075, 0.2325, 0.5624], ["Ti", 0.4219, 0.2113, 0.523], ["O", 0.8772, 0.6154, 0.6893], ["Ti", 0.0051, 0.512, 0.6887], ["O", 0.0865, 0.2017, 0.9591], ["O", 0.8761, 0.0641, 0.5734], ["O", 0.8982, 0.4229, 0.7204], ["Ti", 0.697, 0.8919, 0.7863], ["O", 0.4317, 0.5007, 0.8066], ["O", 0.0843, 0.695, 0.5951], ["O", 0.3832, 0.3625, 0.9862], ["O", 0.7642, 0.0279, 0.9367]]}, "definitions": "The barrier for holes is the channel's valence edge less the insulator's, and that for electrons is the insulator's conduction edge less the channel's. By our own rule, the glass's valence edge passes over one filled level for every 20 anions, which in oxides usually puts it 0.2 to 0.7 eV under the highest, and with nitrogen can put it further. Its conduction edge passes over up to as many empty levels that are spread over fewer than ten atoms.", "run_times": ["r²SCAN and HSE06 on the channel's crystal in our DFT code (8 atoms): 279 s on 16 vCPUs (AMD EPYC).", "melt, quench and vibrations of the glass with PET-MAD, 6 runs (105 atoms): 2,243 to 2,755 s each on 4 vCPUs (AMD EPYC).", "r²SCAN relaxation of the glass in our DFT code, 6 runs (105 atoms): 144 to 437 s each on 16 vCPUs (AMD EPYC, Intel Xeon).", "levels of the glass in our DFT code, once with HSE06 and twice with dielectric-dependent PBE0, 6 runs (105 atoms): 324 to 544 s each on 16 vCPUs (AMD EPYC, Intel Xeon).", "melt and quench of the insulator on the channel with PET-MAD, 10 runs (241 atoms): 635 to 1,289 s each on 16 vCPUs (AMD EPYC, Intel Xeon).", "r²SCAN relaxation of the stack in our DFT code, 10 runs (241 atoms): 327 to 1,327 s each on 16 vCPUs (AMD EPYC, Intel Xeon)."]}